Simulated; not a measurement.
{"formula": "La2NiRhZn4", "space_group": "Amm2", "property": "plasma frequency and Fermi velocity", "method": {"name": "r²SCAN", "program": "The DFT code and BoltzTraP2 26.3.1", "known_error": "In our tests on 28 metals, its plasma frequencies missed the measured ones by 13% in the median and were mostly too high, most of all in the magnets Fe and FeSn, at 1.7 and 2.6 times the measured."}, "notes": ["BoltzTraP2 interpolated the bands from 594 irreducible k-points. The sums over the Fermi surface are at 300 K, without spin–orbit coupling. The plasma frequency is Drude's, unscreened. All electrons are taken to have one mean free path λ, which isn't calculated. Correlations that make electrons heavier are left out."], "values": {"plasma_frequency_eV": 3.94, "rms_fermi_velocity_1e5_m_per_s": 4.88, "resistivity_times_mean_free_path_1e-16_ohm_m2": 16.5, "lowest_plasma_frequency_eV": 3.18, "highest_plasma_frequency_eV": 4.81, "resistivity_times_mean_free_path_along_best_axis_1e-16_ohm_m2": 11.1, "resistivity_times_mean_free_path_along_worst_axis_1e-16_ohm_m2": 24.9}, "structure": {"cell": {"a": 7.584, "b": 4.081, "c": 9.837}, "sites": [["La", "2a", 0, 0, 0], ["La", "2b", 0.5, 0, 0.1142], ["Ni", "2a", 0, 0, 0.268], ["Rh", "2b", 0.5, 0, 0.8479], ["Zn", "4c", 0.1909, 0, 0.7179], ["Zn", "4c", 0.2919, 0, 0.3934]], "relaxed_in": "r²SCAN", "starting_structure": "a calculated one from the Open Quantum Materials Database"}, "ground_state": {"method": "r²SCAN", "program": "dft", "energy_above_hull_meV_per_atom": 12, "magnetic_order": "none"}, "notes_on_the_results": {"notes": ["The plasma frequency is 4.81 eV along b, 3.66 along a and 3.18 along c, with a root mean square of 3.94. On their own k-mesh, these sums have 0.47 states per eV and atom at the Fermi level.", "The resistivity times λ is 11.1 × 10⁻¹⁶ Ω m² along b, 19.4 along a and 24.9 along c, with a harmonic mean of 16.5."]}, "run_times": {"this_property": ["r²SCAN single point with band energies (8 atoms, 288 k-points, bands at 90 k-points): 23 s on 4 vCPUs (AMD EPYC).", "r²SCAN single point with band energies, 4 runs (8 atoms, 288 k-points): from 15 s (bands at 248 k-points) to 22 s (bands at 320 k-points) on 16 vCPUs (AMD EPYC), summing to 73 s.", "BoltzTraP2, band interpolation and Boltzmann transport, 3 runs (8 atoms): from 5 s (5 bands, 90 irreducible k-points) to 6 s (5 bands, 594 irreducible k-points) on 4 vCPUs (AMD EPYC), summing to 16 s.", "Together these used 22 vCPU-minutes."]}}